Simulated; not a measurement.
{"formula": "Ni6Zn5Ge", "space_group": "Cmmm", "property": "Bader charges", "method": {"name": "r²SCAN, with Bader's analysis of the density", "program": "our DFT code", "known_error": "In our tests on over 100 crystals, our DFT code's and VASP's mean charges of an element differed by 0.01 e in the median, and by about 0.3 e at most, in perchlorates, where our DFT code's match a calculation with all the electrons."}, "notes": ["A Bader charge is not an oxidation state: in a salt it's usually smaller, and in an alloy it also counts how the atoms share the space.", "Our own script averages the atoms' charges, and gives any maximum of the density on a bond between two like atoms of a non-metal or metalloid to those atoms.", "Electrons between the atoms, as in an electride, count as an atom's unless the density has a maximum there."], "caution": "The crystal's structure or ground state is in some doubt; see the notes after the results.", "structure": {"cell": {"a": 4.124, "b": 12.409, "c": 5.47}, "sites": [["Ni", "4k", 0, 0, 0.2585], ["Ni", "8n", 0, 0.3387, 0.2522], ["Zn", "2b", 0.5, 0, 0], ["Zn", "4i", 0, 0.1687, 0], ["Zn", "4j", 0, 0.1733, 0.5], ["Ge", "2c", 0.5, 0, 0.5]], "relaxed_in": "r²SCAN", "starting_structure": "a calculated one from the Alexandria database"}, "values": {"mean_charges_e": {"Ni": -0.22, "Zn": 0.26, "Ge": 0.05}, "mean_basin_volumes_Å3": {"Ni": 11.9, "Zn": 11.1, "Ge": 13.1}}, "ground_state": {"method": "r²SCAN", "program": "our DFT code", "energy_above_hull_meV_per_atom": 10, "magnetic_order": "none"}, "notes_on_the_results": {"notes": ["The remaining notes are on the crystal's structure and ground state.", "The crystal lies 10 meV per atom above another structure of this formula, one built by analogy with a form of Ni₆Zn₅Si, in space group Immm."]}, "run_times": {"this_property": ["Our DFT code, r²SCAN single point with Bader charges (12 atoms, 576 k-points): 60 s on 4 vCPUs (Intel Xeon)."]}}